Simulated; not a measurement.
{"formula": "AgGa2VO6", "space_group": "C2/c", "property": "electric field gradients and quadrupole couplings", "method": {"name": "r²SCAN", "program": "dft", "known_error": "In our tests on 74 crystals, 83 quadrupole couplings of various elements lay typically 10% from the measured ones, and within 25% four times in five, though small ones can be far off."}, "notes": ["The gradients are for atoms at rest. Vzz is the tensor's principal value of largest size. A coupling is the size of eQVzz/h, for the isotope's tabulated quadrupole moment Q (Stone, IAEA, INDC(NDS)-0833, 2021). A site's number counts its element's sites in the structure's order.", "The remaining notes are on the crystal's structure and ground state.", "r²SCAN puts Cu's and Ag's filled d levels too high, so such a compound's gap is typically 0.8 to 1.5 eV too narrow, and can close."], "caution": "Some of these results are doubtful; see the notes after them.", "structure": {"cell": {"a": 9.098, "b": 11.604, "c": 5.707, "beta": 115.38}, "sites": [["Ag", "4e", 0, 0.0909, 0.25], ["Ga", "8f", 0.1312, 0.4245, 0.1664], ["V", "4e", 0, 0.8058, 0.25], ["O", "8f", 0.0954, 0.2755, 0.018], ["O", "8f", 0.1213, 0.4427, 0.4814], ["O", "8f", 0.1342, 0.1032, 0.6952]], "relaxed_in": "r²SCAN", "starting_structure": "a calculated one from the Alexandria database"}, "values": {"sites": {"Ag": {"Vzz_1e21_V_per_m2": -9.35, "asymmetry": 0.73}, "Ga": {"Vzz_1e21_V_per_m2": -4.52, "asymmetry": 0.94, "Vzz_axis": "at 28° to its shortest bond (to O)", "isotope": "69Ga", "quadrupole_coupling_size_MHz": 18.7, "highest_NQR_line_MHz": 10.6}, "V": {"Vzz_1e21_V_per_m2": 1.25, "asymmetry": 0.09, "isotope": "51V", "quadrupole_coupling_size_MHz": 1.58, "highest_NQR_line_MHz": 0.338}, "O1": {"Vzz_1e21_V_per_m2": 5.02, "asymmetry": 0.3, "isotope": "17O", "quadrupole_coupling_size_MHz": 3.11, "highest_NQR_line_MHz": 0.916}, "O2": {"Vzz_1e21_V_per_m2": 6.75, "asymmetry": 0.76, "isotope": "17O", "quadrupole_coupling_size_MHz": 4.18, "highest_NQR_line_MHz": 1.15}, "O3": {"Vzz_1e21_V_per_m2": 3.65, "asymmetry": 0.83, "isotope": "17O", "quadrupole_coupling_size_MHz": 2.26, "highest_NQR_line_MHz": 0.615}}}, "ground_state": {"method": "r²SCAN", "program": "dft", "energy_above_hull_meV_per_atom": 74, "magnetic_order": "none"}, "notes_on_the_results": {"notes": ["By Löwdin's projections, Ga's p orbital along the axis of Vzz holds 0.41 electrons, and the two across it 0.42 each on average. These counts move charge from anions to cations, so they compare only between sites with like neighbours, and to about 0.03 electron. In our tests an imbalance of under 0.2 electron followed the gradient poorly.", "Where the asymmetry is near 1, Vzz's sign and axis say little."]}, "run_times": {"this_property": ["r²SCAN single point with electric field gradients (20 atoms, 168 k-points): 13 s on 16 vCPUs (AMD EPYC).", "r²SCAN single point (20 atoms, 168 k-points): 20 s on 16 vCPUs (AMD EPYC).", "Together these used 8.8 vCPU-minutes."]}}